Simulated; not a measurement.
{"formula": "RbO3", "space_group": "P2_1/c", "property": "surface energy and band edges", "of": {"face": "(0 0 1)", "terminations": ["O, with O at 0.59 Å beneath it as cut", "O, with Rb at 0.20 Å beneath it as cut"]}, "method": {"name": "r²SCAN on a slab", "program": "dft"}, "notes": ["The cut breaks 15.7 Rb–O (2.94 to 3.04 Å) and 2.6 O–O (1.34 Å) bonds per nm², for the two new faces together.", "The slab's two sides differ, so its energy and stress are their means, and any pair of numbers is in the order of the terminations.", "The slab is bare and stoichiometric. A learned potential (PET-OMat) chose its cut.", "The remaining notes are on the crystal's structure and ground state.", "r²SCAN can choose the wrong magnetic order, or give one to a crystal that really has none."], "caution": "Some of these results are doubtful; see the notes after them.", "values": {"mean_surface_energy_J_per_m2": null, "ionisation_energy_eV": null, "electron_affinity_eV": null}, "structure": {"cell": {"a": 6.426, "b": 5.964, "c": 8.756, "beta": 122.49}, "sites": [["Rb", "4e", 0.2267, 0.2443, 0.0851], ["O", "4e", 0.0955, 0.5627, 0.7901], ["O", "4e", 0.2828, 0.7057, 0.8885], ["O", "4e", 0.3201, 0.7493, 0.5525]], "relaxed_in": "r²SCAN", "starting_structure": "a calculated one from the Materials Project", "slab": {"atoms": 48, "thickness_A": 22.2, "surface_cell": {"a": 5.96, "b": 6.43, "gamma": 90.0}}}, "ground_state": {"method": "r²SCAN", "program": "dft", "energy_above_hull_meV_per_atom": 42, "magnetic_order": "antiferromagnetic"}, "notes_on_the_results": {"notes": ["As cut, the slab has an electric field inside, from a polar cut or from charge that passes between its sides, and it wasn't relaxed. Another termination of this face needn't have one. Such a field tilts a slab's levels, and makes its energy depend on its thickness. So its figures are unreliable, and none is given as a value.", "The remaining notes are on the crystal's structure and ground state.", "Where a spin is spread over several atoms, as here, the gap in r²SCAN was typically about half of HSE06's in our tests."], "on_the_method": {"known_error": "None applies, since it gives no value."}}, "run_times": {"this_property": ["The learned potential PET-OMat, first guess at the structure, which DFT may not use (16 atoms): 13 s on 4 vCPUs (AMD EPYC).", "The learned potential PET-OMat, screening and relaxations of candidate slabs, 3 runs (at most 96 atoms): from 90 s (1 face) to 5.9 min (13 faces) on 16 vCPUs, summing to 9.1 min.", "r²SCAN single point, 16 runs (spin-polarised): from 12 s (16 atoms, 60 k-points) to 11 min (48 atoms, 90 k-points, cell with vacuum) on 16 vCPUs (AMD EPYC), summing to 20 min.", "r²SCAN single point, 2 runs (spin-polarised): 24 s (16 atoms, 48 k-points) and 24 s (32 atoms, 4 k-points, cell with vacuum) on 4 vCPUs (AMD EPYC).", "r²SCAN relaxation in a fixed cell, 8 runs (9 k-points, spin-polarised, cell with vacuum): from 35 s (32 atoms, 7 steps) to 78 s (48 atoms, 8 steps) on 16 vCPUs, summing to 8.0 min.", "r²SCAN single point with band energies, 4 runs (48 atoms, spin-polarised, cell with vacuum): from 86 s (12 k-points, bands at 20 k-points) to 1.9 min (12 k-points, bands at 29 k-points) on 16 vCPUs (AMD EPYC), summing to 6.7 min.", "r²SCAN single point with band energies (16 atoms, 24 k-points, bands at 1 k-point, spin-polarised): 20 s on 4 vCPUs (Intel Xeon).", "HSE06 single point with band energies (16 atoms, 24 k-points, bands at 4 k-points, spin-polarised): 34 s on 16 vCPUs (AMD EPYC).", "HSE06 single point, 4 runs (32 atoms, spin-polarised, cell with vacuum): from 50 s (4 k-points) to 87 s (6 k-points) on 16 vCPUs (AMD EPYC), summing to 4.2 min.", "Together these used 13 vCPU-hours.", "These runs were for 5 cuts of its faces together."]}}